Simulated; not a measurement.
{"formula": "Ca3GeO", "space_group": "Pm-3m", "property": "point defect", "of": {"defect": "interstitial Ge"}, "method": {"name": "r²SCAN supercell at one k-point, searched from several starting structures in PBEsol, corrected for its size, and set against HSE06's band edges", "program": "VASP 6.6.1, with our DFT code for the band edges and the permittivity, and pydefect 0.10.1 for the correction", "known_error": "This sort of defect wasn't checked systematically, but donors' levels deeper than 0.1 eV were 0.4 eV from measured ones on average, and anion vacancies' 0.6 eV; formation energies were 0.5 eV off for Schottky and Frenkel pairs, nearly all in halides, and a like calculation of neutral oxygen vacancies was 0.8 eV off."}, "notes": ["Charges from +4 to −2 were calculated, in a supercell of 50 atoms whose images lie 10.5 Å apart. There, at one mean-value k-point, away from Γ, VASP relaxed 40 defect structures with PBEsol, and then, with r²SCAN, the best at each charge that the defect held. A relaxation stops, often at its first step in the second functional, once it is predicted to gain under 4 meV more in the first or 8 meV in the second, and that gain is counted. One that runs out of steps may have up to 50 meV left. The size correction (after Kumagai and Oba) uses a static permittivity of 31, from our DFT code's perturbation theory with r²SCAN. That functional gives this crystal a direct gap of only 0.24 eV, so the permittivity is a rough one, from a coarse k-mesh that avoids the points of high symmetry.", "O₂ is taken as no richer than at 1000 K and 1 bar, and all else is at 0 K.", "Each charge's spin was chosen in PBEsol, at a k-point that splits degenerate levels, so a higher one may be the true one. Only its likeliest places were calculated, so a lower one may have been missed. Only the nearest neighbours are listed, so longer bonds may be left out.", "The remaining notes are on the crystal's structure and ground state.", "A measured crystal that otherwise matches it is reported with a distortion to a lower symmetry, which the calculated one lacks."], "caution": "Some of these results are doubtful; see the notes after them.", "structure": {"cell": {"a": 4.705}, "sites": [["Ca", "3c", 0, 0.5, 0.5], ["Ge", "1a", 0, 0, 0], ["O", "1b", 0.5, 0.5, 0.5]], "relaxed_in": "r²SCAN", "starting_structure": "a calculated one from the Materials Project"}, "values": {"host_band_gap_eV": 0.49, "stable_charges": [0, -1, -2], "further_charges_may_be_stable": true, "transition_levels": [{"charges": "0/-1", "above_valence_band_eV": null, "below_conduction_band_eV": null}, {"charges": "-1/-2", "above_valence_band_eV": 0.1, "below_conduction_band_eV": 0.39}], "formation_energy_with_fermi_level_at_valence_band_top_eV": {"0": null, "-1": 2.64, "-2": 2.74}, "formation_energy_with_fermi_level_in_mid_gap_eV": 2.25, "growth_for_these_energies": {"favours_the_defect": "most", "chemical_potentials_from_elements_at_0_K_eV": {"Ge": -0.76}, "in_equilibrium_with": ["solid CaO from the Materials Project", "solid CaGe from the Materials Project"]}, "opposite_growth": {"chemical_potentials_from_elements_at_0_K_eV": {"Ge": -2.27}, "in_equilibrium_with": ["elemental Ca", "solid CaO from the Materials Project"], "adds_to_formation_energy_eV": 1.51}, "unpaired_electrons": {"-1": 1, "-2": 0}}, "ground_state": {"method": "r²SCAN", "program": "our DFT code", "energy_above_hull_meV_per_atom": 0, "magnetic_order": "none"}, "notes_on_the_results": {"notes": ["Aligned by the mean electrostatic potential, HSE06's valence-band top lies 0.14 eV below r²SCAN's, and its conduction-band bottom 0.12 eV above r²SCAN's, whose gap is 0.23 eV with the supercell's settings. Unless it is said below, a deep level stays put while those edges move, so its depth changes by that edge's shift.", "The level (0/−1) isn't given: a further hole may well be held like the one before it, but this method can't show how deeply. It isn't known whether the defect can turn positive.", "At a charge of −1, with one unpaired electron and 48% of the atoms' spin on two Ge, it has 1 Ge at 2.37 Å and 2 Ca at 2.82 to 2.87 Å, and one Ge atom has moved 1.2 Å away from it. At a charge of −2, it has 1 Ge at 2.38 Å and 4 Ca at 2.84 to 2.87 Å, and one Ge atom has moved 1.2 Å away from it.", "At a charge of 0 it or the atoms near it can rearrange, but the best such structure that was found misses being stable by 0.24 eV where it comes nearest: it has 1 Ge at 2.31 Å and 1 Ca at 2.74 Å, and one Ge atom has moved 1.1 Å away from it.", "From its element at 0 K, whatever else that would form, it costs 0.76 eV less.", "These further numbers aren't settled. By r²SCAN's own states, at +4, +3, +2, +1, 0, −1 and −2, (0/−1) lies 0.24 eV inside the valence band.", "These numbers aren't settled, and are only for information. With the Fermi level at the valence-band top, the formation energy came out at 2.63 eV or less at a charge of 0. A bound isn't a run's energy, but that of the next charge with a weakly bound carrier added.", "With the Fermi level at the valence-band top, the formation energy is 5.58 eV at a charge of +4, 4.84 eV at +3, 3.63 eV at +2 and 3.07 eV at +1. By these runs those charges are never stable, and in a larger cell the defect may not keep them.", "Another form of this crystal is 2 meV per atom lower, so this one may be unstable to a distortion that this supercell can't hold.", "The remaining notes are on the crystal's structure and ground state.", "In r²SCAN, a gap as narrow as this crystal's is often half the real one, or less."]}, "run_times": {"this_property": ["Our DFT code, r²SCAN single point (5 atoms, 5×5×5 k-mesh): 4 s on 4 vCPUs (AMD EPYC).", "Our DFT code, HSE06 single point (5 atoms, 128 k-points): 9 s on 16 vCPUs (AMD EPYC).", "Our DFT code, HSE06 single point with band energies (5 atoms, 128 k-points, bands at 2 k-points): 20 s on 16 vCPUs (AMD EPYC).", "Our DFT code, r²SCAN single point with band energies (5 atoms, 256 k-points, bands at 4 k-points): 6 s on 4 vCPUs (AMD EPYC).", "Our DFT code, r²SCAN DFPT permittivity and Born charges with their ground state (5 atoms, 5×5×5 k-mesh): 36 s on 4 vCPUs (AMD EPYC).", "Our DFT code, r²SCAN DFPT Γ-point phonons with their ground state (5 atoms, 5×5×5 k-mesh): 2.2 min on 4 vCPUs (AMD EPYC).", "pydefect, finite-size charge corrections, 40 runs: 2 to 3 s each on 4 vCPUs (AMD EPYC), summing to 86 s.", "Its runs, timed or not, include those on the perfect crystal, and any on an element, but not those behind its hull of competing phases."]}}